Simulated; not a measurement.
{"formula": "CoSe2", "space_group": "Pa-3", "property": "relaxed structure and ground state", "method": {"name": "r²SCAN", "program": "dft", "in_general": "The crystal is relaxed with density functional theory in a plane-wave PAW code, using r²SCAN, a meta-GGA functional, with spin. DFT starts from a learned potential's guess (PET-MAD or PET-OMat) where that lies near the starting structure, and from the starting structure too where the guess goes far. A few collinear magnetic orders are tried wherever a moment survives, and the relaxation keeps the starting symmetry unless such an order lowers it. All this is at 0 K, for perfectly ordered crystals, without zero-point energy, spin–orbit coupling, a Hubbard U or long-range dispersion forces.", "caveats": ["The ground state's runs didn't search the filling of the open d or f shell, so a state of lower energy, perhaps with a gap, may have been missed."]}, "caution": "Some of these results are doubtful; see the notes after them.", "values": {"volume_Å3_per_atom": 16.99, "density_g_per_cm3": 7.07, "formation_energy_eV_per_atom": -0.325, "cohesive_energy_eV_per_atom": 3.59, "band_gap_eV": 0.0, "magnetic_order": "ferromagnetic", "net_spin_moment_μB_per_formula_unit": 1.0, "largest_atomic_spin_moment_μB": 1.11}, "structure": {"cell": {"a": 5.886}, "sites": [["Co", "4a", 0, 0, 0], ["Se", "8c", 0.381, 0.381, 0.381]], "relaxed_in": "r²SCAN", "starting_structure": "a measured one from the Crystallography Open Database", "before_relaxation": {"space_group": "Pa-3", "cell": {"a": 5.859}, "sites": [["Co", "4a", 0, 0, 0], ["Se", "8c", 0.3795, 0.3795, 0.3795]]}}, "measured": ["Measured at an unlisted temperature: a = 5.859 Å (Acta Chemica Scandinavica, 1969; COD 9012536). The relaxed volume is 1.4% larger. In the measured cell, the relaxed fractional coordinates put every atom within 0.02 Å of its measured place."], "notes_on_the_results": {"notes": ["Relaxed CoSe₂: space group Pa-3, 12 atoms in the primitive cell, 16.99 Å³ per atom, 7.07 g/cm³", "Neighbours: Co has 6 Se at 2.45 Å [CoSe₆ octahedron, angles 85 to 95°]. Se has 1 Se at 2.43 Å and 3 Co at 2.45 Å.", "Formation energy: −0.325 eV per atom, from ferromagnetic fcc Co (space group Fm-3m, lower in r²SCAN than its usual form) and trigonal Se (space group P3_121).", "Magnetism: ferromagnetic, with a net moment of 1.00 μB per formula unit (μ₀M = 0.229 T). The moments within atomic spheres, whose radii are about 0.4 of each atom's shortest bond and so grow with it, are Co 1.11, Se −0.04 μB.", "This is the lowest state found from 13 collinear starts. On the structure relaxed from parallel spins, rougher runs with fewer k-points give the states these energies in meV per Co, by the share of Co–Co pairs that are opposed: parallel, 0; 1/4 at 4.16 Å and half at 5.89 Å, +51; 1/3 at 4.16 Å and 1/3 at 5.89 Å, +60; half at 4.16 Å and 2/3 at 5.89 Å, +88. With each relaxed and with the full k-points, the best other state of short period (2/3 at 4.16 Å and none at 5.89 Å) lies 93 meV per Co higher. An order that turns over less often, as with two layers up and two down, or unevenly, as with one spin in four, lies closer to parallel spins, at +51 meV per Co with the full k-points, but isn't counted as the best other state. The list leaves out further states, from +100 up.", "The Co ions lie on a symmetry axis with their d level partly filled, and no run started from a Jahn–Teller distortion that alternates from ion to ion. So r²SCAN could have missed a gap that needs such a distortion, or an order of the orbitals or charges.", "Band gap (r²SCAN): none, as the valence and conduction bands overlap, by at least 0.43 eV. The density of states at the Fermi level, averaged over about 0.1 eV, is 0.26 per eV per atom. Its spin polarisation is 99%, in favour of the majority spin. It is a half-metal: the minority spin has a gap of 1.00 eV, with the Fermi level 0.93 eV above the gap's lower edge."]}, "run_times": {"this_calculation": ["r²SCAN single point, 6 runs (12 atoms): from 8 s (250 k-points, light settings) to 27 s (432 k-points, spin-polarised) on 4 vCPUs (AMD EPYC), summing to 92 s.", "r²SCAN single point, 14 runs (spin-polarised): from 14 s (12 atoms, 250 k-points, light settings) to 62 s (24 atoms, 216 k-points) on 16 vCPUs (AMD EPYC), summing to 6.8 min.", "r²SCAN relaxation, 6 runs (spin-polarised): from 14 s (12 atoms, 250 k-points, 6 steps) to 1.9 min (24 atoms, 216 k-points, 6 steps) on 16 vCPUs (AMD EPYC), summing to 5.6 min.", "r²SCAN single point with band energies, 5 runs (12 atoms, 432 k-points, spin-polarised): from 10 s (bands at 38 k-points) to 29 s (bands at 228 k-points) on 16 vCPUs (AMD EPYC), summing to 78 s.", "Together these used 3.8 vCPU-hours."]}}